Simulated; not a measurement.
{"formula": "CsKUCl6", "space_group": "P-31c", "property": "effective masses", "method": {"name": "r²SCAN+U without spin–orbit coupling or phonons, as the bare bands' conductivity masses, averaged over each edge's carriers at 300 K", "program": "The DFT code and BoltzTraP2 26.3.1"}, "notes": ["A carrier's mass is the harmonic mean over directions.", "The distance to the next band is the least at one k-point, among the states within 0.1 eV of the edge.", "A density-of-states mass is that of one band with both spins which would hold as many carriers.", "The moments are held in their order, which a real crystal may have lost at 300 K. Another order, even of nearly the same energy, can halve or double a heavy mass.", "Values are capped at 50 mₑ. A heavier mass is only rough, and the interpolation's noise can make it far too light.", "These masses can depend strongly on the U, and with the same U two codes differed by a quarter in one of our tests. Real carriers in such a crystal may hop as small polarons, which are left out.", "In reality an actinide's 5f bands are much changed by spin–orbit coupling and by correlation, which are left out, so the figures for any edge that is made of them are only a rough guide.", "The remaining notes are on the crystal's structure and ground state.", "The ground state's moments on uranium are the spins alone, without the orbital moments that spin–orbit coupling brings. The real moments on uranium, and their order, may be quite different, or they may vanish.", "In our tests on UO₂, CeO₂ and CeF₃, the gap in r²SCAN+U was about 1 to 3 eV too narrow (against the measured gaps in Chen and Kaltsoyannis, J. Phys. Chem. C 126, 11426, 2022; Lukens et al., Chemical Science, 2023; and Itoh et al., Journal of Luminescence, 2009).", "With spin–orbit coupling a gap in r²SCAN+U is usually too narrow, so it needn't be nearer the real one than the gap without.", "r²SCAN+U can choose the wrong magnetic order, or give one to a crystal that really has none."], "caution": "Some of these results are doubtful; see the notes after them.", "values": {"electron_mass_mₑ": "over 50", "electron_masses_by_direction_mₑ": {"in the ab plane": "over 50", "along c": "over 50"}, "electron_density_of_states_mass_mₑ": 20, "effective_density_of_conduction_states_at_300_K_per_cm3": 2.3e+21, "conduction_bottom_at": "M", "distance_to_the_next_conduction_band_of_its_spin_eV": 0.0, "distance_to_the_conduction_bottom_of_the_other_spin_eV": 0.9, "hole_mass_mₑ": "over 50", "hole_masses_by_direction_mₑ": {"in the ab plane": "over 50", "along c": "over 50"}, "hole_density_of_states_mass_mₑ": 17, "effective_density_of_valence_states_at_300_K_per_cm3": 1.7e+21, "valence_top_at": "M", "distance_to_the_next_valence_band_of_its_spin_eV": 0.0, "distance_to_the_valence_top_of_the_other_spin_eV": 1.57}, "structure": {"cell": {"a": 7.737, "c": 14.043}, "sites": [["Cs", "2b", 0, 0, 0], ["K", "2c", "1/3", "2/3", 0.25], ["U", "2d", "2/3", "1/3", 0.25], ["Cl", "12i", 0.048, 0.3961, 0.641]], "relaxed_in": "r²SCAN+U (U = 1 eV on uranium)", "starting_structure": "a calculated one from the Alexandria database"}, "ground_state": {"method": "r²SCAN+U", "program": "dft", "energy_above_hull_meV_per_atom": 29, "magnetic_order": "ferromagnetic", "kind_of_order_is_decided_in_this_method": false}, "notes_on_the_results": {"notes": ["Electrons, whose edge lies at M: 140 mₑ in the ab plane and 250 along c, with a harmonic mean of 170. Their density-of-states mass, that of one band with both spins which would hold as many carriers as all their valleys do, is 20.2 mₑ. At the edge's own wavevector, the next band of its spin lies 0.02 eV higher. Among the states within 0.1 eV of the edge, that vertical distance falls to zero. The other spin's edge lies about 0.90 eV higher.", "Holes, whose edge lies at M: 140 mₑ in the ab plane and 380 along c, with a harmonic mean of 180. Their density-of-states mass, that of one band with both spins which would hold as many carriers as all their valleys do, is 16.8 mₑ. At the edge's own wavevector, the next band of its spin lies 0.02 eV lower. Among the states within 0.1 eV of the edge, that vertical distance falls to zero. The other spin's edge lies about 1.57 eV lower.", "The gap of these bands, 1.93 eV, is well under HSE06's, 3.33, so their edges may be other states than the real ones, or have other shapes.", "The interpolation failed our checks on a uniform k-mesh of 75 points, so these masses are from one of 320, with any finer points near the band edges.", "A check of the slopes at some points suggests that the interpolation makes the electrons about 9% too heavy.", "A check of the slopes at some points suggests that the interpolation makes the holes about 8% too heavy.", "The remaining notes are on the crystal's structure and ground state.", "The magnetic order is undecided, since the lowest states are too close to rank with confidence. The spins lie 7.7 Å or more apart and hardly couple, so they would be paramagnetic at all but the lowest temperatures."], "on_the_method": {"known_error": "We have no test on magnets or on bands as narrow as its electrons' and holes', whose masses depend strongly on the functional and the U, and whose real carriers often hop as small polarons."}}, "run_times": {"this_property": ["r²SCAN+U single point with band energies, 9 runs (18 atoms, 75 k-points, spin-polarised): from 20 s (bands at 28 k-points) to 5.5 min (bands at 320 k-points) on 16 vCPUs, summing to 20 min.", "BoltzTraP2, band interpolation and Boltzmann transport, 2 runs (18 atoms, 8 bands): 3 s (12 irreducible k-points) and 3 s (40 irreducible k-points) on 4 vCPUs (Intel Xeon).", "Together these used 5.3 vCPU-hours."]}}